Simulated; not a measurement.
{"formula": "C17H11LaO11", "space_group": "P-1", "property": "refractive index and optical absorption", "method": {"name": "r²SCAN+rVV10 by independent particles, moved to HSE06's gap, without excitons, local fields, phonons or spin–orbit coupling", "program": "dft", "known_error": "In our tests on 54 crystals with direct gaps over 1.2 eV, it missed the refractive index measured below the gap by 3% on average, while Abbe numbers were about a quarter too high, and absorption near the edge was often only half the measured."}, "notes": ["Local fields would lower the index and the absorption most for light polarised perpendicular to its layers. In our tests on four layered semiconductors, that index less the one within the layers was 0.2 to 0.6 too high, so a large birefringence may be half the real one, and a small one many times too small or of the wrong sign. r²SCAN+rVV10 misplaces the f levels of La, so the transitions from or to them are unreliable.", "Coordinates of k are in the reciprocal axes of the conventional cell.", "The remaining notes are on the crystal's structure and ground state.", "The gap in r²SCAN+rVV10 is typically 20 to 30% too narrow, by our tests."], "structure": {"cell": {"a": 8.878, "b": 8.755, "c": 12.609, "alpha": 82.04, "beta": 69.42, "gamma": 59.58}, "sites": [["La", "2i", 0.083, 0.2686, 0.0903], ["H", "2i", 0.0573, 0.0325, 0.3514], ["H", "2i", 0.0623, 0.5431, 0.2693], ["H", "2i", 0.13, 0.5068, 0.6008], ["H", "2i", 0.1578, 0.2379, 0.5591], ["H", "2i", 0.217, 0.9005, 0.9847], ["H", "2i", 0.261, 0.6095, 0.5158], ["H", "2i", 0.3463, 0.8674, 0.3893], ["H", "2i", 0.3896, 0.9331, 0.9382], ["H", "2i", 0.3832, 0.8325, 0.7808], ["H", "2i", 0.4508, 0.6868, 0.0349], ["H", "2i", 0.4975, 0.491, 0.6408], ["C", "2i", 0.1116, 0.9806, 0.6985], ["C", "2i", 0.1537, 0.647, 0.0591], ["C", "2i", 0.1814, 0.5608, 0.249], ["C", "2i", 0.2464, 0.6178, 0.1432], ["C", "2i", 0.2404, 0.4951, 0.523], ["C", "2i", 0.2583, 0.0288, 0.6714], ["C", "2i", 0.2624, 0.1647, 0.5996], ["C", "2i", 0.2667, 0.5302, 0.3293], ["C", "2i", 0.3259, 0.1262, 0.2389], ["C", "2i", 0.3375, 0.3875, 0.8387], ["C", "2i", 0.3916, 0.9345, 0.724], ["C", "2i", 0.3972, 0.6442, 0.1171], ["C", "2i", 0.4019, 0.2049, 0.583], ["C", "2i", 0.4251, 0.5443, 0.3015], ["C", "2i", 0.4564, 0.898, 0.3717], ["C", "2i", 0.4636, 0.0309, 0.2993], ["C", "2i", 0.4877, 0.6039, 0.1955], ["O", "2i", 0.0301, 0.0154, 0.6214], ["O", "2i", 0.0721, 0.9101, 0.787], ["O", "2i", 0.0689, 0.5625, 0.0673], ["O", "2i", 0.1562, 0.7539, 0.9815], ["O", "2i", 0.1625, 0.1511, 0.2834], ["O", "2i", 0.1856, 0.4855, 0.4333], ["O", "2i", 0.2164, 0.498, 0.7947], ["O", "2i", 0.2588, 0.9857, 0.9862], ["O", "2i", 0.3204, 0.2782, 0.9106], ["O", "2i", 0.3764, 0.1799, 0.1411], ["O", "2i", 0.4103, 0.3451, 0.5231]], "relaxed_in": "r²SCAN+rVV10", "starting_structure": "a measured one from the Crystallography Open Database"}, "values": {"refractive_index_at_long_wavelengths": 1.8, "electronic_permittivity": 3.23, "refractive_index_at_589_nm": 1.85, "refractive_index_at_589_nm_by_polarisation": {"at 46° from b": 1.58, "at 33° from c": 1.96, "at 33° from a": 1.98}, "birefringence_at_long_wavelengths": 0.357, "birefringence_at_589_nm": 0.402, "abbe_number": 21, "onset_of_direct_absorption_at_1_per_μm_eV": 4.12, "onset_above_band_gap_eV": 0.04, "onset_of_direct_absorption_at_10_per_μm_eV": 4.23, "direct_absorption_at_589_nm_per_μm": 0, "efficiency_of_an_ideal_solar_cell_0.5_μm_thick_by_direct_absorption_percent": 0.0}, "ground_state": {"method": "r²SCAN+rVV10", "program": "dft", "energy_above_hull_meV_per_atom": 184, "magnetic_order": "none"}, "notes_on_the_results": {"notes": ["Every transition is moved up by 0.84 eV, which makes the least direct gap 4.10 eV, as in HSE06. That is also its band gap, to within 0.02 eV.", "The transition across r²SCAN+rVV10's least direct gap, at a point near k = (−0.19, 0.02, 0.23), is weak: its Kane energy 2|p|²/m is 0.04 eV, as a mean over polarisations. The first transition at that point whose mean Kane energy is 1 eV or more lies 0.73 eV higher.", "Some polarisation reaches 1 per μm at 4.10 eV, and at 4.49 eV all of them do, a spread of 0.39 eV. The first polarisation lies at 37° from a and the last at 35° from b, 88° apart.", "Up to 11 eV, the mean ε₂, smoothed by 0.1 eV, has peaks of 3.1 at 4.5 eV, 2.4 at 4.9 eV, 3.3 at 5.5 eV and 2.9 at 6.5 eV.", "The onsets share the error of HSE06's gap. In our tests on crystals other than halides to which it gave 4 to 6 eV, HSE06 missed 14 measured band gaps by 0.4 eV on average, nearly always too narrow, and 28 edges of absorption by as much, either way."]}, "run_times": {"this_property": ["HSE06 single point with band energies (80 atoms, 12 k-points, bands at 8 k-points): 55 s on 32 vCPUs (AMD EPYC).", "r²SCAN+rVV10 single point with independent-particle optics (80 atoms, 24 k-points, 372 bands, k·p interpolation between the k-points): 87 s on 16 vCPUs (AMD EPYC).", "r²SCAN+rVV10 single point with independent-particle optics (80 atoms, 24 k-points, 1 k-point for the optics, 136 empty bands): 66 s on 16 vCPUs (AMD EPYC).", "Together these used 70 vCPU-minutes."]}}